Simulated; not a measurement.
{"property": "capture of carriers at a defect's level", "host": "α-Al₂O₃", "formula": "Al2O3", "space_group": "R-3c", "defect": "Y on a site of Al next to a vacancy of O", "symbol": "Y_Al–v_O", "level": "(+2/+1)", "method": "Every value is calculated by DFT, and not measured, in our plane-wave PAW DFT code. Each is under its method's name: the screened hybrid HSE06; DD-r²SCAN, which is r²SCAN with a share of 1/ε∞ = 0.322 of unscreened exact exchange; the middle-range hybrid HISS; or plain r²SCAN, whose gap is too narrow. The cell has 190 sites, on r²SCAN's lattice, with one mean-value k-point and smooth cutoffs centred on 510 eV (HSE06 and HISS) and 540 eV (DD-r²SCAN and r²SCAN). Each charge's start came from a search of many sites, shapes and spins in r²SCAN and HSE06, on an earlier build. HSE06 relaxed those starts. To find two states that a downhill path joins, one charge's structure is then given the other charge and relaxed. Each method relaxed both states at those spins, and followed each along the line through the minima, with closed shells kept unpolarised. Lower electronic states were searched for at both minima's structures, and not at the other points. The points take a looser SCF tolerance than the default, which moved a test's energy by under 0.2 meV. Where the carrier leaves its orbital on the defect, the difference of the two curves is extended as a straight line. Levels have Kumagai and Oba's correction (Phys. Rev. B 89, 195205), and count from that method's own band edges. The ions beyond the cell are added, as a second vibration that a point charge displaces, to the relaxation energies, Huang–Rhys factors, light, barriers and cross-sections. Cross-sections follow Alkauskas, Yan and Van de Walle (Phys. Rev. B 90, 075202), on each method's anharmonic curves. All take HSE06's electron–phonon coupling with the bands within 26 meV of the edge, uncorrected for the cell's charge, and a point charge's Sommerfeld factor at HSE06's harmonic mean mass. That analysis is by our own code. There is no spin–orbit coupling, dispersion term, vibrational entropy or narrowing of the gap by vibrations.", "lab_check": {"result": "This kind missed most of the marks that were set before it was compared with measurements. Only its levels passed. The figures are HSE06's, mostly for Si, Ge and GaN, and no gate oxide or silicon nitride was checked.", "levels": "Passed in HSE06 and DD-r²SCAN, and missed in the other two. 55 of 57 were found, and missed by 0.13 eV on average (10% of the gap), and by up to 0.67. DD-r²SCAN's missed by 0.13, HISS's by 0.18 and r²SCAN's by 0.28. Differences within a host missed by 0.14 eV, which is 90% of their mean size, though those over 0.2 eV had the right sign in 93% of pairs. The only three in oxides (Ga₂O₃ and ZnO) were all about 0.4 eV too shallow (34 to 71% of their depth). HSE06's gaps of GaN and AlN are 8% too narrow, and the other hybrids' 5 to 16% too wide. Oxides' gaps may be further off.", "relaxation_energies": "Missed. 20 were too large by 0.17 eV on average (53% of the measured mean), as an offset and not a factor, and the other hybrids' were larger still. In GaN about 0.07 eV of that comes from how the measured ones are defined. Changes within a host were good to 28%, and those over 0.1 eV had the right sign in 96% of pairs. Ten phonon energies were 37% too low, largely as they leave out the ions beyond the cell.", "light": "Missed. All 16 energies were too low, by 0.45 eV on average (17%; DD-r²SCAN's missed by 12% and HISS's by 11%) and by up to 1.3 in ZnO, though changes over 0.2 eV within a host all had the right sign. Ten widths in GaN were within 11% on average, but their order was unreliable.", "cross_sections": "Missed badly. 30 of 44 got a value. The 16 that release under three times their relaxation energy were off by a median factor of 10, and by up to 10⁵. The other 14 were off by a median factor of about 6,000, and by up to 10¹⁰ or more, nearly all too low, as were all 7 at attractive centres.", "barriers": "Missed. The cross-sections' own had a value for only 11, which missed by 0.02 eV on average, or as much as their size. Of the 16 classical barriers on the curves, 8 were under 0.1 eV, and the rest were 0.12 to 2.3 eV. So a high barrier or a small cross-section here doesn't show that the real capture is slow."}, "known_error": "A random sample, of 69 levels of 25 defects, was repeated in HSE06 in a cell about twice as large, at one k-point. In gaps over 2 eV the levels moved by 0.3% of the gap on average, the relaxation energies by 1.5% of their mean and the barriers by 5% of theirs. In narrower gaps those were 1.3%, 7% and 27%, the last mostly in a few cases. Cross-sections typically moved under twofold, but at worst by over 10⁵ (in Ge). By the later, fuller set of those repeats, about one in nine distances between the minima, and one in seven Huang–Rhys factors, moved by 10% or more. Searching 26 crossings in all coordinates changed their barriers by about 20% of their mean, and lowered 5 by over 0.1 eV. In a small cell, VASP's HSE06 repeated 172 sums of the two relaxation energies to 0.3% of their mean in the wider gaps, and to 0.5% in the narrower. In one more it ended in another electronic state, and was 55% higher. A barrier that rests on an extended curve is rough. Searching 61 defects again, with three times the random moves, found a lower state at 7 of their 183 stable charges (4%).", "definitions": "Q is the mass-weighted distance along the straight line from the higher charge's minimum (x = 0) to the lower's (x = 1). A charge's relaxation energy is its energy at the other's structure above its own minimum. Its phonon energy is from the cell's curvature along Q about that minimum, and its Huang–Rhys factor counts the phonons in its relaxation. A barrier on the curves is the least classical energy at which the two states meet, with the carrier at its band's edge. Tunnelling or a crossing off the line can make a real activation energy far lower, and a repulsive centre's field adds to it. Marcus's is (released − λ)²/4λ, for the mean relaxation energy λ, where the two are within twofold. A capture is inverted if it releases more than the final charge's relaxation energy. Light's energies are vertical ones, between the level and that band's edge. They're given where they lie in the gap and both charges keep the carrier on the defect, and don't show that it glows. A width is at half height, for a Gaussian. It takes one vibration along the line for all those in the cell, and so is narrower than they would give wherever soft and stiff ones both take part. A cross-section is for direct capture by many phonons alone, into one final structure, and is the coefficient over √(3kT/m), with the density-of-states mass. It leaves out capture through excited or hydrogen-like states, other vibrations, Auger capture and light, so a real one can be far larger. The carrier is taken to be in its band, though many oxides trap holes by themselves. A host's atom between the sites, with an empty site beside it, has sometimes just swung aside by about 1 Å, with its bonds whole. A small v is a vacancy.", "notes_with_values_in_HSE06_unless_they_name_another_method": ["Some of these results are doubtful; see the notes after them."], "band_gap_eV": {"HSE06": 8.11, "DD-r²SCAN": 10.15, "HISS": 9.45, "r²SCAN": 7.15}, "level_above_valence_band_eV": {"HSE06": 3.76, "DD-r²SCAN": 4.75, "HISS": 4.4, "r²SCAN": 2.92}, "distance_between_the_minima_u½Å": {"HSE06": 1.65, "DD-r²SCAN": 1.67, "HISS": 1.69, "r²SCAN": 1.63}, "longest_move_of_an_atom_Å": {"HSE06": 0.2, "DD-r²SCAN": 0.2, "HISS": 0.21, "r²SCAN": 0.2}, "part_of_each_relaxation_energy_from_ions_beyond_the_cell_eV": 0.39, "states": [{"charge": 2, "net_spin_μB": 0, "structure_in_HSE06": "One Al lies between the sites, with 6 O at 1.78 to 2.07 Å. One Y lies 0.53 Å from a 6-fold site of Al, with 8 O at 2.07 to 3.04 Å. A 6-fold site of Al is empty, 1.57 Å from the Al and 2.47 Å from the Y. A 4-fold site of O is empty, 3.26 Å from the Al and 1.36 Å from the Y. The two empty sites are 1.97 Å apart. Those two atoms are 3.36 Å apart.", "relaxation_energy_eV": {"HSE06": 1.46, "DD-r²SCAN": 1.54, "HISS": 1.57, "r²SCAN": 1.42}, "phonon_energy_meV": {"HSE06": 57, "DD-r²SCAN": 59, "HISS": 59, "r²SCAN": 57}, "Huang_Rhys_factor": {"HSE06": 22.0, "DD-r²SCAN": 23.0, "HISS": 24.0, "r²SCAN": 22.0}}, {"charge": 1, "net_spin_μB": 1, "structure_in_HSE06": "One Al lies between the sites, with 6 O at 1.77 to 2.08 Å. One Y lies 0.55 Å from a 6-fold site of Al, with 7 O at 2.10 to 2.92 Å. A 6-fold site of Al is empty, 1.57 Å from the Al and 2.44 Å from the Y. A 4-fold site of O is empty, 3.26 Å from the Al and 1.34 Å from the Y. The two empty sites are 1.97 Å apart. Those two atoms are 3.34 Å apart.", "relaxation_energy_eV": {"HSE06": 1.46, "DD-r²SCAN": 1.52, "HISS": 1.54, "r²SCAN": 1.43}, "phonon_energy_meV": {"HSE06": 58, "DD-r²SCAN": 59, "HISS": 59, "r²SCAN": 58}, "Huang_Rhys_factor": {"HSE06": 22.0, "DD-r²SCAN": 23.0, "HISS": 23.0, "r²SCAN": 21.0}}], "electron_capture": {"reaction": "Y_Al–v_O(+2) + e⁻ → Y_Al–v_O(+1)", "centre": "attractive", "energy_released_eV": {"HSE06": 4.36, "DD-r²SCAN": 5.4, "HISS": 5.04, "r²SCAN": 4.23}, "barrier_on_the_curves_eV": {"DD-r²SCAN": "over 2.5"}, "Marcus's_barrier_eV": {"HSE06": 1.44, "DD-r²SCAN": 2.44, "HISS": 1.96, "r²SCAN": 1.38}, "emitted_light_eV": {"HSE06": 2.9, "DD-r²SCAN": 3.88, "HISS": 3.5, "r²SCAN": 2.8}, "its_width_at_0_K_eV": {"HSE06": 0.74, "DD-r²SCAN": 0.76, "HISS": 0.76, "r²SCAN": 0.74}, "absorbed_light_that_frees_the_carrier_eV": {"HSE06": 5.82, "DD-r²SCAN": 6.95, "HISS": 6.61, "r²SCAN": 5.65}, "doubts_on_the_cross_section": "An attractive centre often captures much faster through its hydrogen-like states.", "direct_multiphonon_cross_section_at_300_K_cm²": {"HSE06": 1.7e-23, "DD-r²SCAN": "under 1e-24", "HISS": "under 1e-24", "r²SCAN": 5.9e-23}, "in_HSE06": {"coupling_eV_per_u½Å": 0.11, "coupling_taken_at": "Y_Al–v_O(+1)", "Sommerfeld_factor_at_300_K": 20.0, "coefficient_at_300_K_cm³_per_s": 3.1e-16, "cross_section_cm²": {"150 K": 7.6e-24, "450 K": 1.1e-22}, "its_activation_energy_near_300_K_eV": 0.08}}, "hole_capture": {"reaction": "Y_Al–v_O(+1) + h⁺ → Y_Al–v_O(+2)", "centre": "repulsive", "energy_released_eV": {"HSE06": 3.76, "DD-r²SCAN": 4.75, "HISS": 4.4, "r²SCAN": 2.92}, "Marcus's_barrier_eV": {"HSE06": 0.91, "DD-r²SCAN": 1.68, "HISS": 1.3, "r²SCAN": 0.4}, "emitted_light_eV": {"HSE06": 2.3, "DD-r²SCAN": 3.2, "HISS": 2.84, "r²SCAN": 1.5}, "its_width_at_0_K_eV": {"HSE06": 0.75, "DD-r²SCAN": 0.78, "HISS": 0.78, "r²SCAN": 0.74}, "absorbed_light_that_frees_the_carrier_eV": {"HSE06": 5.21, "DD-r²SCAN": 6.27, "HISS": 5.94, "r²SCAN": 4.35}, "direct_multiphonon_cross_section_at_300_K_cm²": {"HSE06": "under 1e-24", "DD-r²SCAN": "under 1e-24", "HISS": "under 1e-24", "r²SCAN": 5.1e-23}, "in_HSE06": {"coupling_eV_per_u½Å": 0.0036, "coupling_taken_at": "Y_Al–v_O(+2)", "Sommerfeld_factor_at_300_K": 0.0013}}, "agreement_between_methods": {"the_level_lies": {"in the gap's lower half": "HSE06, DD-r²SCAN, HISS and r²SCAN"}, "the_lower_barrier_on_the_curves_is": {"the hole's": "HSE06, DD-r²SCAN, HISS and r²SCAN"}, "the_electron's_capture_is": {"inverted": "HSE06, DD-r²SCAN, HISS and r²SCAN"}, "the_hole's_capture_is": {"inverted": "HSE06, DD-r²SCAN, HISS and r²SCAN"}, "range_of_λ_among_the_hybrids_as_percent_of_its_mean": 6}, "atoms_in_HSE06": {"orbital_that_takes_the_carrier": "By Löwdin's projections at x = 0.5 and one k-point, which can make like atoms differ, it has 32% on Y1 (mostly d), 25% on Al3 (mostly p), 11% on Al2 (mostly p) and 6% on O12 (mostly p), and 2% on the half of the atoms that is furthest from the defect.", "bonds_and_near_distances_that_change_most_Å_from_+2_to_+1": ["Al3–Al2 3.185 → 2.918", "Al3–Y1 3.184 → 2.996", "Al3–Al1 4.954 → 4.781", "Al6–O11 2.212 → 2.102", "Al3–O15 1.754 → 1.854", "O13–Y1 3.037 → 3.116", "O13–Al4 2.092 → 2.019", "O11–Y1 2.853 → 2.923", "O14–Al5 2.060 → 1.991"], "shortest_distances_between_a_vacancy's_neighbours_Å": ["Al–Al 3.18 → 2.92 (2.79 in the perfect crystal)", "Al–Y 3.18 → 3.00 (3.22 in the perfect crystal)", "Al–Y 3.16 → 3.05 (3.50 in the perfect crystal)", "Al–Y 3.36 → 3.34 (2.79 in the perfect crystal)", "Al–Al 4.28 → 4.22 (2.65 in the perfect crystal)", "Al–Al 4.95 → 4.78 (3.50 in the perfect crystal)"], "columns": "atom | place at x = 0, in Å from the defect's middle | move to x = 1, in Å | moments at x = 0 and 1, in μB | Bader charges likewise", "nearest_atoms": ["Al1 | -0.20 -0.93 1.71 | 0.01 0.00 0.00 | 0.00 0.00 | 2.58 2.58", "Y1 | -0.13 1.45 -0.66 | 0.01 -0.03 0.00 | 0.00 0.29 | 2.23 2.07", "O1 | -0.98 0.55 1.12 | 0.00 0.00 0.01 | 0.00 0.00 | -1.67 -1.67", "O4 | 0.51 -2.22 3.03 | 0.00 -0.01 0.01 | 0.00 0.00 | -1.74 -1.74", "O5 | -1.60 -0.76 -1.26 | -0.01 0.00 0.00 | 0.00 0.01 | -1.69 -1.70", "O9 | 0.55 -2.15 -1.34 | 0.01 -0.04 0.01 | 0.00 0.03 | -1.70 -1.72", "Al2 | -0.28 -1.07 -2.57 | 0.07 0.06 0.06 | 0.00 0.13 | 2.57 2.53", "O10 | 0.79 3.33 -1.21 | 0.00 0.00 -0.01 | 0.00 0.00 | -1.65 -1.66", "Al3 | 2.48 0.48 -2.21 | -0.18 -0.04 0.08 | 0.00 0.26 | 2.55 2.07", "O11 | -1.00 0.53 -3.22 | -0.05 -0.01 -0.06 | 0.00 0.02 | -1.71 -1.72", "O12 | 1.46 -0.73 -3.31 | 0.01 -0.05 -0.09 | 0.00 0.06 | -1.72 -1.75", "Al4 | 2.19 0.47 -4.75 | 0.00 0.00 0.04 | 0.00 0.01 | 2.58 2.59", "Al5 | 4.65 -0.95 -2.53 | -0.05 0.03 0.01 | 0.00 0.00 | 2.59 2.59", "Al6 | -2.63 0.50 -4.71 | 0.02 0.00 0.02 | 0.00 0.00 | 2.59 2.59"]}, "curves_in_HSE06": {"columns": "x | Q in u½Å | the cell's energy in eV above its own minimum, of Y_Al–v_O(+2) | of Y_Al–v_O(+1). Brackets mark a point that the curve leaves out, as one charge's electrons are changing their state there or before it, and a dash one that wasn't obtained.", "points": ["-1.56 | -2.57 | 2.599 | (6.280)", "-1.14 | -1.89 | 1.399 | 4.565", "-0.75 | -1.23 | 0.599 | 3.115", "-0.36 | -0.60 | 0.140 | 1.932", "0.00 | 0.00 | 0.000 | 1.061", "0.25 | 0.41 | 0.067 | 0.604", "0.50 | 0.83 | 0.268 | 0.271", "0.75 | 1.24 | 0.602 | 0.068", "1.00 | 1.65 | 1.067 | 0.000", "1.36 | 2.24 | 1.959 | 0.144", "2.11 | 3.48 | 4.623 | 1.404", "2.50 | 4.12 | 6.397 | 2.603"]}, "host_crystal": {"primitive_cell_Å": ["-4.7596 0.0000 0.0000", "2.3798 -4.1219 0.0000", "-2.3798 1.3740 4.3321"], "supercell_matrix": [[-2, -3, -1], [0, 2, -1], [3, 0, -1]], "nearest_image_Å": 12.7, "means_over_directions_in_r²SCAN": {"optical_permittivity": 3.1, "static_permittivity": 10.1, "mean_longitudinal_optical_phonon_meV": 108}, "masses_of_one_band_and_valley_in_HSE06": {"electron": {"density_of_states": 0.38, "harmonic_mean": 0.38}, "hole": {"density_of_states": 2.1, "harmonic_mean": 0.9}}}, "notes_on_the_results": {"notes_with_values_in_HSE06_unless_they_name_another_method": ["This Y_Al–v_O(+1) lies 0.39 eV above the lowest that was found at that charge, and so is metastable. The level between the two charges' lowest states is at 3.36 eV from the valence band's edge."]}, "run_times": ["HSE06 relaxation and search for lower electronic states in our DFT code, 4 runs (189 atoms): 21 to 25 s each on one H100.", "HSE06 in our DFT code: both charges' relaxations, the points of both curves, and the searches for lower electronic states (189 atoms): 158 s on one H100.", "HSE06 relaxation of the perfect supercell, and band edges in the primitive cell, in our DFT code (190 atoms): 22 s on one H200.", "HSE06 electron–phonon couplings with the band edges in our DFT code (189 atoms): 107 s on one H100.", "DD-r²SCAN in our DFT code: both charges' relaxations, the points of both curves, and the searches for lower electronic states (189 atoms): 186 s on one H100.", "DD-r²SCAN relaxation of the perfect supercell, and band edges in the primitive cell, in our DFT code (190 atoms): 14 s on one H200.", "HISS in our DFT code: both charges' relaxations, the points of both curves, and the searches for lower electronic states (189 atoms): 218 s on one H100.", "HISS relaxation of the perfect supercell, and band edges in the primitive cell, in our DFT code (190 atoms): 28 s on one H200.", "r²SCAN in our DFT code: both charges' relaxations, the points of both curves, and the searches for lower electronic states (189 atoms): 629 s on 32 vCPUs (AMD EPYC 9755).", "r²SCAN relaxation of the perfect supercell, and band edges in the primitive cell, in our DFT code (190 atoms): 12 s on 32 vCPUs (AMD EPYC)."]}